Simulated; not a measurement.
{"formula": "C8H16BaN4O9S2", "space_group": "P-1", "property": "Bader charges", "method": {"name": "r²SCAN+rVV10, with Bader's analysis of the density", "program": "our DFT code", "known_error": "In our tests on over 100 crystals, our DFT code's and VASP's mean charges of an element differed by 0.01 e in the median, and by about 0.3 e at most, in perchlorates, where our DFT code's match a calculation with all the electrons."}, "notes": ["Sites are numbered by element in the order of the structure's list, and are given only where an element's atoms differ by 0.05 e or more.", "A Bader charge is not an oxidation state: in a salt it's usually smaller, and in an alloy it also counts how the atoms share the space.", "Our own script averages the atoms' charges, and gives any maximum of the density on a bond between two like atoms of a non-metal or metalloid to those atoms.", "The remaining notes are on the crystal's structure and ground state.", "The gap in r²SCAN+rVV10 is typically 20 to 30% too narrow, by our tests."], "caution": "The crystal's structure or ground state is in some doubt; see the notes after the results.", "structure": {"cell": {"a": 8.973, "b": 9.438, "c": 10.09, "alpha": 102.54, "beta": 98.87, "gamma": 104.69}, "sites": [["Ba", "2i", 0.1981, 0.006, 0.1336], ["C", "2i", 0.1773, 0.7171, 0.3359], ["C", "2i", 0.1994, 0.0485, 0.7829], ["C", "2i", 0.219, 0.6231, 0.5398], ["C", "2i", 0.229, 0.118, 0.5672], ["C", "2i", 0.2915, 0.6579, 0.2868], ["C", "2i", 0.3305, -0.0043, 0.7817], ["C", "2i", 0.3686, 0.5796, 0.3619], ["C", "2i", 0.4118, 0.0032, 0.6751], ["O", "2i", 0.0459, 0.2421, 0.107], ["O", "2i", 0.1384, 0.4627, 0.9617], ["O", "2i", 0.0947, 0.7832, 0.2716], ["O", "2i", 0.1173, 0.0497, 0.8735], ["O", "2i", 0.308, 0.7775, 0.0131], ["O", "2i", 0.3884, 0.3853, 0.8734], ["O", "2i", 0.4302, 0.2554, 0.0979], ["O", "2i", 0.4683, 0.0414, 0.3348], ["O", "2i", 0.471, 0.5179, 0.3238], ["N", "2i", 0.1496, 0.7006, 0.464], ["N", "2i", 0.1577, 0.1134, 0.6756], ["N", "2i", 0.3301, 0.5688, 0.488], ["N", "2i", 0.3544, 0.0641, 0.5704], ["H", "2i", 0.0065, 0.7216, 0.8208], ["H", "2i", 0.0519, 0.4013, 0.8834], ["H", "2i", 0.0901, 0.3302, 0.0734], ["H", "2i", 0.0587, 0.1505, 0.6768], ["H", "2i", 0.0569, 0.7327, 0.4956], ["H", "2i", 0.2332, 0.4485, 0.9304], ["H", "2i", 0.2298, 0.6774, 0.9829], ["H", "2i", 0.3195, 0.6722, 0.1896], ["H", "2i", 0.3088, 0.3039, 0.8027], ["H", "2i", 0.3662, 0.9424, 0.8604], ["H", "2i", 0.391, 0.5177, 0.5484], ["H", "2i", 0.4121, 0.3039, 0.0229], ["H", "2i", 0.4078, 0.0625, 0.4857], ["H", "2i", 0.4544, 0.4325, 0.8153], ["H", "2i", 0.3911, 0.7658, -0.0368], ["H", "2i", 0.4566, 0.3367, 0.1837], ["S", "2i", 0.1708, 0.5944, 0.6876], ["S", "2i", 0.1664, 0.194, 0.4405]], "relaxed_in": "r²SCAN+rVV10", "starting_structure": "a measured one from the Crystallography Open Database"}, "values": {"mean_charges_e": {"Ba": 1.7, "C": 0.83, "O": -1.26, "N": -1.34, "H": 0.53, "S": -0.04}, "charges_of_unlike_sites_e": {"C1": 1.26, "C2": 1.26, "C3": 0.76, "C4": 0.8, "C5": 0.0, "C6": 0.02, "C7": 1.28, "C8": 1.29, "O1": -1.25, "O2": -1.23, "O3": -1.29, "O4": -1.29, "O5": -1.26, "O6": -1.23, "O7": -1.25, "O8": -1.28, "O9": -1.28, "H1": 0.59, "H2": 0.61, "H3": 0.62, "H4": 0.53, "H5": 0.48, "H6": 0.62, "H7": 0.62, "H8": 0.12, "H9": 0.58, "H10": 0.08, "H11": 0.53, "H12": 0.63, "H13": 0.54, "H14": 0.64, "H15": 0.63, "H16": 0.62, "S1": -0.01, "S2": -0.07}, "mean_basin_volumes_Å3": {"Ba": 24.6, "C": 7.7, "O": 17.2, "N": 12.8, "H": 2.5, "S": 30.1}}, "ground_state": {"method": "r²SCAN+rVV10", "program": "our DFT code", "energy_above_hull_meV_per_atom": 99, "magnetic_order": "none"}, "notes_on_the_results": {"notes": ["The remaining notes are on the crystal's structure and ground state.", "The crystal's relaxation moved far from the starting structure.", "Its volume ends 6% smaller than in the measured structure from which it began. The calculation leaves out thermal and zero-point expansion."]}, "run_times": {"this_property": ["Our DFT code, r²SCAN+rVV10 single point with Bader charges (80 atoms, 60 k-points): 70 s on 16 vCPUs (AMD EPYC)."]}}